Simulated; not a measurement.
{"formula": "Hf7TiO16", "space_group": "P1", "property": "point defect", "of": {"defect": "Ti on Hf's site", "site": ["Hf", "1a", 0.0075, 0.5163, 0.0634]}, "method": {"name": "r²SCAN supercell at one k-point, searched from several starting structures in PBEsol, corrected for its size, and set against HSE06's band edges", "program": "VASP 6.6.1, with our DFT code for the band edges and the permittivity, and pydefect 0.10.1 for the correction", "known_error": "This sort of defect wasn't checked systematically, but donors' levels deeper than 0.1 eV were 0.4 eV from measured ones on average, and anion vacancies' 0.6 eV; formation energies were 0.5 eV off for Schottky and Frenkel pairs, nearly all in halides, and a like calculation of neutral oxygen vacancies was 0.8 eV off."}, "notes": ["An electron that might trap itself beside it wasn't sought. This Ti has no valence electron left to give once the defect's charge is 0, so at +2 the further holes are on the host's atoms, some of which may have formed a new bond. Only the nearest neighbours are listed, so longer bonds may be left out.", "The remaining notes are on the crystal's structure and ground state.", "In a wide-gap oxide of Ti, V, Nb, Ta, Mo or W, the gap in r²SCAN is typically 0 to 15% below the measured edge of absorption, by our tests."], "caution": "Some of these results are doubtful; see the notes after them.", "structure": {"cell": {"a": 7.06, "b": 7.124, "c": 7.235, "alpha": 118.87, "beta": 119.17, "gamma": 90.49}, "sites": [["Hf", "1a", 0, 0, 0], ["Hf", "1a", 0.0075, 0.5163, 0.0634], ["Hf", "1a", 0.0269, 0.5351, 0.5632], ["Hf", "1a", 0.4781, 0.4805, 0.4979], ["Hf", "1a", 0.4913, 0.5043, 0.9958], ["Hf", "1a", 0.5164, 0.0303, 0.5565], ["Hf", "1a", 0.9709, 0.9864, 0.4948], ["Ti", "1a", 0.5167, 0.0335, 0.071], ["O", "1a", 0.0901, 0.3517, 0.2545], ["O", "1a", 0.1578, 0.5201, 0.8902], ["O", "1a", 0.1704, 0.915, 0.8098], ["O", "1a", 0.2937, 0.1664, 0.6597], ["O", "1a", 0.3516, 0.706, 0.3921], ["O", "1a", 0.3646, 0.1249, 0.3001], ["O", "1a", 0.3793, 0.6273, 0.7487], ["O", "1a", 0.4819, 0.3355, 0.1593], ["O", "1a", 0.5891, 0.8594, 0.2433], ["O", "1a", 0.6491, 0.0246, 0.9026], ["O", "1a", 0.6568, 0.4096, 0.7998], ["O", "1a", 0.8001, 0.6686, 0.6678], ["O", "1a", 0.8363, 0.2129, 0.3938], ["O", "1a", 0.8638, 0.6293, 0.3029], ["O", "1a", 0.8755, 0.1294, 0.7555], ["O", "1a", 0.9851, 0.8443, 0.1669]], "relaxed_in": "r²SCAN", "starting_structure": "an ordered model of a disordered alloy, made by putting other elements into a structure from the Materials Project or the Crystallography Open Database and relaxing it with the learned potential PET-OMat"}, "values": {"stable_charges": null, "transition_levels": null}, "ground_state": {"method": "r²SCAN", "program": "our DFT code", "energy_above_hull_meV_per_atom": 38, "magnetic_order": "none"}, "notes_on_the_results": {"notes": ["Charges from +2 to −2 were calculated, in a supercell of 96 atoms whose images lie 10.1 Å apart. There, at one mean-value k-point, away from Γ, VASP relaxed 17 defect structures with PBEsol, and then, with r²SCAN, the best at each charge that the defect held. A relaxation stops, often at its first step in the second functional, once it is predicted to gain under 4 meV more in the first or 8 meV in the second, and that gain is counted. One that runs out of steps may have up to 50 meV left. The size correction (after Kumagai and Oba) uses a static permittivity of 22 to 30 by axis. Of three sites it is on the one that is lowest at a charge of 0, by 0.08 and 0.10 eV in PBEsol. Its other charges were started only there, and on another site its levels may differ. Of the seven sites that Hf has, only three were calculated.", "The band edges are HSE06's, by our DFT code, 4.7 eV apart. Aligned by the mean electrostatic potential, HSE06's valence-band top lies 0.70 eV below r²SCAN's, and its conduction-band bottom 0.61 eV above r²SCAN's, whose gap is 3.43 eV with the supercell's settings. These values leave out spin–orbit coupling, which hardly changes the ground state's gap. Unless it is said below, a deep level stays put while those edges move, so its depth changes by that edge's shift.", "The defect's levels aren't settled, since at a charge of 0 a run didn't finish or didn't settle.", "The study goes on without counting those runs of the defect, so none of the numbers below is settled. As the Fermi level rises through the gap, the defect's charge goes from +2 to 0. (+2/0) lies 0.62 eV above the valence-band top and 4.13 eV below the conduction-band bottom. It takes more than one electron at once, but there the charge +1 lies 0.01 eV higher with its hole self-trapped (and its self-interaction taken out), so near that a negative U isn't shown.", "At a charge of 0, it has 6 O at 1.85 to 2.25 Å, where Hf had 7 O at 2.01 to 2.33 Å (of which 1 O is now 2.79 Å away). At a charge of +2, it has 7 O at 1.84 to 2.40 Å, where Hf had 7 O at 2.01 to 2.33 Å, and lies 0.3 Å off the site, and one O atom has moved 1.0 Å off its site.", "Formation energy, not settled: 0.52 eV with the Fermi level in mid-gap (−0.71 eV at the valence-band top and 0.52 eV at the conduction-band bottom), under the conditions of growth that favour the defect most, with chemical potentials, counted from the elements at 0 K, of −7.78 eV for Ti and −9.21 eV for Hf, in equilibrium with solid TiO₂ from the Materials Project. Where the energy is below zero, the defect would form until it had moved the Fermi level. These energies put the crystal 38 meV per atom above its competing phases of other formulas, so it is taken as level with them, which narrows the chemical potentials' range or fixes them.", "At a charge of +1 the defect can capture an electron from the conduction-band bottom, which frees 4.14 eV. Its luminescence isn't settled, since its levels aren't, so these numbers are only for information. The atoms then move, by 2.8 amu^½ Å in mass-weighted distance, and give 1.08 eV to phonons, so the emission peaks at 3.07 eV. Of that relaxation, 0.27 eV is the correction for the cell's size, mostly for the ions' polarisation beyond it. The motion and its forces are only those within the cell. By the forces that set off that motion, the phonons' mean energy is 54 meV, and so the Huang–Rhys factor is 20. That makes the band 0.57 eV wide at half its height in the cold, and 0.64 eV at 300 K. The two states' parabolas cross 2.2 eV up, which is the classical barrier to capture without light. Any error in HSE06's gap passes into these energies. This capture is at the level (+1/0), 0.60 eV above the valence-band top and 4.14 eV below the conduction-band bottom. That isn't among the levels above, since the state at a charge of +1 misses being stable by 0.01 eV where it comes nearest. In that state the hole traps itself. 66% of its orbital is on one O, with 8% on another O nearby. The first O's bond to Ti, of 1.84 Å, lengthens by 0.17 Å, and its 2 bonds to Hf, of 2.24 Å, lengthen by between 0.07 and 0.10 Å.", "At a charge of 0 at least one starting structure didn't settle, or rearranged the whole cell, and is left out. Where Ti has a partly filled d or f shell, its levels are less sure, since r²SCAN misplaces such a shell.", "These further numbers aren't settled. A state at a charge of −1 isn't counted, since a carrier is too loosely held for this method to be trusted on its energy. If it is counted, then by r²SCAN's own states, at +2, 0, −1 and −2, without the trapped one, (0/−1) lies 0.11 eV below the conduction-band bottom. A carrier in a wide orbital is counted from its band edge there, and moves with it from r²SCAN to HSE06. The energy of so spread an electron depends on the cell. At its one k-point, the perfect crystal's lowest empty level lies 0.00 eV above the conduction-band bottom."]}, "run_times": {"this_property": ["Our DFT code, r²SCAN single point (24 atoms, 48 k-points): 14 s on 16 vCPUs (AMD EPYC).", "Our DFT code, HSE06 single point with band energies (24 atoms, 3×3×3 k-mesh, bands at 2 k-points): 3.2 min on 16 vCPUs (AMD EPYC).", "Our DFT code, r²SCAN single point with band energies (24 atoms, 4×4×4 k-mesh, bands at 4 k-points): 16 s on 16 vCPUs (AMD EPYC).", "Our DFT code, r²SCAN DFPT Γ-point phonons, permittivity and Born charges with their ground state (24 atoms, 48 k-points, further k-points of its own for the field's response): 3.3 min on 16 vCPUs (AMD EPYC).", "pydefect, finite-size charge corrections, 24 runs: 2 to 4 s each on 4 vCPUs, summing to 70 s.", "Its runs, timed or not, include those on the perfect crystal, and any on an element, but not those behind its hull of competing phases."]}}